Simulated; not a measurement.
{"formula": "SiAs4Se8", "space_group": "F-43m", "property": "point defect", "of": {"defect": "interstitial Si"}, "method": {"name": "r²SCAN+rVV10 supercell at one k-point, searched from several starting structures in PBEsol, corrected for its size, and set against HSE06's band edges", "program": "VASP 6.6.1, with our DFT code for the band edges and the permittivity, and pydefect 0.10.1 for the correction"}, "notes": ["Charges from +4 to 0 were calculated, in a supercell of 52 atoms whose images lie 10.9 Å apart. There, at one mean-value k-point, away from Γ, VASP relaxed 19 defect structures with PBEsol, and then, with r²SCAN+rVV10, the best at each charge that the defect held. A relaxation stops, often at its first step in the second functional, once it is predicted to gain under 4 meV more in the first or 8 meV in the second, and that gain is counted. One that runs out of steps may have up to 50 meV left. The size correction (after Kumagai and Oba) uses a static permittivity of 28.", "Each charge's spin was chosen at a k-point that splits degenerate levels, and in PBEsol unless another came close there, so a higher one may be the true one. Only its likeliest places were calculated, so a lower one may have been missed. Only the nearest neighbours are listed, so longer bonds may be left out."], "caution": "Some of these results are doubtful; see the notes after them.", "structure": {"cell": {"a": 10.911}, "sites": [["Si", "4a", 0, 0, 0], ["As", "16e", 0.3853, 0.3853, 0.3853], ["Se", "16e", 0.1207, 0.1207, 0.1207], ["Se", "16e", 0.6193, 0.6193, 0.6193]], "relaxed_in": "r²SCAN+rVV10", "starting_structure": "a calculated one from the Open Quantum Materials Database"}, "values": {"host_band_gap_eV": 1.03, "stable_charges": [4, 2, 1, 0], "further_charges_may_be_stable": true, "transition_levels": [{"charges": "+4/+2", "above_valence_band_eV": 0.42, "below_conduction_band_eV": 0.61}, {"charges": "+2/+1", "above_valence_band_eV": 1.01, "below_conduction_band_eV": 0.02, "kind": "shallow donor"}, {"charges": "+1/0", "above_valence_band_eV": 1.03, "below_conduction_band_eV": 0.0, "kind": "shallow donor"}], "formation_energy_with_fermi_level_at_valence_band_top_eV": {"+4": 0.42, "+3": 0.9, "+2": 1.25, "+1": 2.27, "0": 3.3}, "formation_energy_with_fermi_level_in_mid_gap_eV": 2.29, "growth_for_these_energies": {"favours_the_defect": "most", "chemical_potentials_from_elements_at_0_K_eV": {"Si": -1.06}, "in_equilibrium_with": ["the phases into which the crystal would decompose, in its place", "elemental As", "solid As₂Se₃ from the Materials Project", "solid SiSe₂ (structure by analogy)"]}, "opposite_growth": {"chemical_potentials_from_elements_at_0_K_eV": {"Si": -1.51}, "in_equilibrium_with": ["the phases into which the crystal would decompose, in its place", "elemental Se", "solid SiSe₂ (structure by analogy)"], "adds_to_formation_energy_eV": 0.46}, "capture_of_a_carrier": {"charge_before": 4, "captures": "electron", "zero_phonon_line_eV": 0.55, "relaxation_energy_eV": 0.52, "mean_phonon_energy_meV": 9, "huang_rhys_factor": 56.5, "classical_barrier_to_nonradiative_capture_eV": 0.0, "emission_peak_if_radiative_eV": null, "emission_width_at_300_K_eV": null}}, "ground_state": {"method": "r²SCAN+rVV10", "program": "our DFT code", "energy_above_hull_meV_per_atom": 49, "magnetic_order": "none"}, "notes_on_the_results": {"notes": ["Aligned by the mean electrostatic potential, HSE06's valence-band top lies 0.15 eV below r²SCAN+rVV10's, and its conduction-band bottom 0.18 eV above r²SCAN+rVV10's, whose gap is 0.69 eV with the supercell's settings. Unless it is said below, a deep level stays put while those edges move, so its depth changes by that edge's shift.", "The level (+4/+2) takes more than one electron at once, but there the charge +3 lies 0.06 eV higher, so near that a negative U isn't shown. The level (+2/+1) is shallow: no deeper state of its electron was found by a search that began in PBEsol, and a hydrogen-like model with a calculated band mass of 0.22 free-electron masses binds it by roughly 0.016 eV. The level (+1/0) is shallow: no deeper state of its electron was found by a search that began in PBEsol, and a hydrogen-like model with a calculated band mass of 0.22 free-electron masses binds it by under 0.01 eV.", "At a charge of +2, it has 4 Se at 2.46 to 2.98 Å and 1 Si at 2.85 Å. At a charge of +4, it has 4 Se at 2.27 to 2.34 Å.", "These energies put the crystal 49 meV per atom above its competing phases of other formulas, so it is taken as level with them, which narrows the chemical potentials' range or fixes them. From its element at 0 K, whatever else that would form, it costs 1.06 eV less.", "At a charge of +4 the defect can capture an electron from the conduction-band bottom, which frees 0.55 eV. The atoms then move, by 7.5 amu^½ Å in mass-weighted distance, and give 0.52 eV to phonons, so the emission peaks at 0.03 eV. Of that relaxation, 0.09 eV is the correction for the cell's size, mostly for the ions' polarisation beyond it. The motion and its forces are only those within the cell. By the forces that set off that motion, the phonons' mean energy is 9 meV, and so the Huang–Rhys factor is 56. That makes the band 0.16 eV wide at half its height in the cold, and 0.39 eV at 300 K. The two states' parabolas cross 0.00 eV up, which is the classical barrier to capture without light. Any error in HSE06's gap passes into these energies. This capture is at the level (+4/+3), 0.48 eV above the valence-band top and 0.55 eV below the conduction-band bottom. That isn't among the levels above, since the state at a charge of +3 misses being stable by 0.06 eV where it comes nearest. In that state, with one unpaired electron and 60% of the atoms' spin on one As and two Se, it has 4 Se at 2.31 to 2.57 Å and 1 As at 2.58 Å, and one As atom has moved 0.9 Å away from it. Stiff modes rule the phonons' mean energy, so the Huang–Rhys factor is a lower bound. By these energies so much of what the capture frees goes to phonons that it would hardly give light, so its peak and width are only for information. In our tests in GaN, this method's emission peaks were 0.15 to 0.9 eV too low.", "No run was made at a negative charge, since the search stops where PBEsol shows no level of the defect's own for more electrons, so such a state isn't ruled out.", "The remaining notes are on the crystal's structure and ground state.", "At its size, the gap in r²SCAN+rVV10 is typically 20 to 40% too narrow, by our tests, and can be under half the real one."], "on_the_method": {"known_error": "This sort of defect wasn't checked systematically, but donors' levels deeper than 0.1 eV were 0.4 eV from measured ones on average, and anion vacancies' 0.6 eV; formation energies were 0.5 eV off for Schottky and Frenkel pairs, nearly all in halides, and a like calculation of neutral oxygen vacancies was 0.8 eV off."}}, "run_times": {"this_property": ["Our DFT code, r²SCAN single point, 2 runs (13 atoms): 17 s (5×5×5 k-mesh) and 18 s (3×3×3 k-mesh) on 4 vCPUs (Intel Xeon Platinum 8259CL).", "Our DFT code, r²SCAN single point with band energies, 2 runs (13 atoms, 4×4×4 k-mesh): 17 s (bands at 21 k-points) and 30 s (bands at 34 k-points) on 4 vCPUs.", "Our DFT code, HSE06 single point (13 atoms, 4×4×4 k-mesh): 64 s on 16 vCPUs (AMD EPYC).", "Our DFT code, r²SCAN single point with band energies (13 atoms, 4×4×4 k-mesh, bands at 4 k-points): 14 s on 4 vCPUs (AMD EPYC).", "Our DFT code, r²SCAN DFPT Γ-point phonons, permittivity and Born charges with their ground state (13 atoms, 4×4×4 k-mesh, 6×6×6 k-mesh for the density and further k-points of its own for the field's response): 80 s on 16 vCPUs (AMD EPYC).", "pydefect, finite-size charge corrections, 20 runs: 2 to 3 s each on 4 vCPUs, summing to 44 s.", "Its runs, timed or not, include those on the perfect crystal, and any on an element, but not those behind its hull of competing phases."]}}